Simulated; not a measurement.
{"formula": "InNbO4", "space_group": "C2/m", "property": "point defect", "of": {"defect": "In on Nb's site"}, "method": {"name": "HSE06 supercell at one k-point, with the atoms held where r²SCAN left them after a search in PBEsol, and corrected for its size", "program": "VASP 6.6.1, with our DFT code for the band gap and the permittivities, and pydefect 0.10.1 for the correction"}, "notes": ["Charges from +2 to −2 were calculated, in a supercell of 72 atoms whose images lie 9.9 Å apart. There, at one mean-value k-point, away from Γ, VASP relaxed 20 defect structures with PBEsol, and then, with r²SCAN, the best at each charge that the defect held. A relaxation stops, often at its first step in the second functional, once it is predicted to gain under 4 meV more in the first or 8 meV in the second, and that gain is counted. One that runs out of steps may have up to 50 meV left. The size correction (after Kumagai and Oba) uses a static permittivity of 11 to 32 by axis.", "Each charge's spin was chosen at a k-point that splits degenerate levels, and in PBEsol unless another came close there, so a higher one may be the true one. Only the nearest neighbours are listed, so longer bonds may be left out.", "In such a compound of Nb, HSE06's gap may be too wide as well as too narrow, and the levels' depths err with it.", "The remaining notes are on the crystal's structure and ground state.", "In a wide-gap oxide of Ti, V, Nb, Ta, Mo or W, the gap in r²SCAN is typically 0 to 15% below the measured edge of absorption, by our tests."], "caution": "Some of these results are doubtful; see the notes after them.", "structure": {"cell": {"a": 13.252, "b": 3.89, "c": 6.967, "beta": 107.35}, "sites": [["In", "4i", 0.1942, 0, 0.2986], ["Nb", "4i", 0.0985, 0, 0.7177], ["O", "4i", 0.0502, 0, 0.3695], ["O", "4i", 0.1312, 0, 0.9877], ["O", "4i", 0.2468, 0, 0.6472], ["O", "4i", 0.3731, 0, 0.3051]], "relaxed_in": "r²SCAN", "starting_structure": "a calculated one from the Open Quantum Materials Database"}, "values": {"host_band_gap_eV": 5.05, "stable_charges": null, "transition_levels": [{"charges": "+2/+1", "above_valence_band_eV": null, "below_conduction_band_eV": null}, {"charges": "+1/-1", "above_valence_band_eV": null, "below_conduction_band_eV": null}, {"charges": "-1/-2", "above_valence_band_eV": 2.14, "below_conduction_band_eV": 2.91}]}, "ground_state": {"method": "r²SCAN", "program": "our DFT code", "energy_above_hull_meV_per_atom": 45, "magnetic_order": "none"}, "notes_on_the_results": {"notes": ["VASP then ran HSE06 on five of the defect's structures and on the perfect cell, with the atoms held. Those are the states that were stable in r²SCAN or might become so, and the hybrid hasn't tested any other charge. The valence-band top is the perfect cell's highest level, moved by r²SCAN's step from its k-point to the true top, and the gap of 5.1 eV is HSE06's by our DFT code.", "The study in r²SCAN has these doubts. At a charge of +1, but for the move of the valence-band top to HSE06's, holes are bound hardly more deeply than in the perfect crystal, if at all, and may lie on the host. So that charge isn't counted. Whether a charge more positive than 0 is stable isn't known, since that turns on an energy that this method can't give. The hybrid ran only on its structures, so a level beside a charge of +1 isn't settled here either.", "At a charge of 0 it was run only without spin, between two states that have spin. So a lower state there may have been missed, and the level that skips it isn't settled.", "As the Fermi level rises through the gap, the defect's charge seems to go from +2 to +1, then −1, then −2. (+2/+1) isn't settled, and came out 0.39 eV above the valence-band top and 4.67 eV below the conduction-band bottom. (+1/−1) isn't settled, and came out 1.39 eV above the valence-band top and 3.66 eV below the conduction-band bottom. It takes more than one electron at once, but there the charge 0 lies 0.07 eV higher, so near that a negative U isn't shown. (−1/−2) lies 2.14 eV above the valence-band top and 2.91 eV below the conduction-band bottom.", "Counting from the valence-band top, the study from r²SCAN's energies, in the same gap, has (+2/+1) at 0.47 eV; (+1/0) at 1.24 eV; (0/−1) at 1.30 eV; (−1/−2) at 2.06 eV. Not all of that study's levels are settled.", "At a charge of −2, it has 6 O at 1.98 to 2.39 Å, where Nb had 6 O at 1.80 to 2.32 Å. At a charge of −1, with one unpaired electron and 90% of the atoms' spin on one O, it has 6 O at 2.03 to 2.27 Å, where Nb had 6 O at 1.80 to 2.32 Å. At a charge of +1, with one unpaired electron and 93% of the atoms' spin on two O, it has 6 O at 1.99 to 2.38 Å, where Nb had 6 O at 1.80 to 2.32 Å, and lies 0.4 Å off the site, and one O atom has moved 1.4 Å off its site, and two O have formed a bond of 1.35 Å. At a charge of +2, with two unpaired electrons and 74% of the atoms' spin on three O, it has 6 O at 2.01 to 2.40 Å, where Nb had 6 O at 1.80 to 2.32 Å, and lies 0.4 Å off the site, and one O atom has moved 1.4 Å off its site, and two O have formed a bond of 1.35 Å.", "At a charge of +1, HSE06 leaves a force of 1.0 eV/Å, net of any in the perfect cell, on an atom, so that state might gain up to some tenths of an eV by relaxing.", "The remaining notes are on the crystal's structure and ground state.", "The crystal lies 45 meV per atom above another structure of this formula, a measured one (COD 1524100) in space group P2/c."], "on_the_method": {"known_error": "This sort of defect wasn't checked systematically, but donors' levels deeper than 0.1 eV were 0.3 eV from measured ones on average, and anion vacancies' 0.5 eV."}}, "run_times": {"this_property": ["Our DFT code, r²SCAN single point (12 atoms, 72 k-points): 7 s on 4 vCPUs (Intel Xeon).", "Our DFT code, HSE06 single point with band energies (12 atoms, 36 k-points, bands at 5 k-points): 40 s on 16 vCPUs (Intel Xeon).", "Our DFT code, r²SCAN single point with band energies (12 atoms, 135 k-points, bands at 4 k-points): 13 s on 4 vCPUs (Intel Xeon).", "Our DFT code, r²SCAN DFPT Γ-point phonons, permittivity and Born charges with their ground state (12 atoms, 72 k-points, further k-points of its own for the field's response): 22 s on 16 vCPUs (AMD EPYC).", "pydefect, finite-size charge corrections, 24 runs: 2 to 5 s each on 4 vCPUs, summing to 61 s.", "Its runs, timed or not, include those on the perfect crystal, and the semilocal search for the defect's structures."]}}